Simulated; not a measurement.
{"formula": "Bi12SiO20", "space_group": "I23", "property": "point defect", "of": {"defect": "Bi vacancy"}, "method": {"name": "HSE06 supercell at one k-point, with the atoms held where r²SCAN left them after a search in PBEsol, and corrected for its size", "program": "VASP 6.6.1, with our DFT code for the band gap and the permittivities, and pydefect 0.10.1 for the correction", "known_error": "This sort of defect wasn't checked systematically, but donors' levels deeper than 0.1 eV were 0.3 eV from measured ones on average, and anion vacancies' 0.5 eV."}, "notes": ["At a charge of −1 or above, the vacancy's holes can bond the anions around it in many ways. So further starting structures brought those anions together, or moved one towards the empty site. The most promising new structures, if any, were also relaxed in r²SCAN, and count where it finds them clearly lower. A still lower one isn't ruled out.", "Each charge's spin was chosen at a k-point that splits degenerate levels, and in PBEsol unless another came close there, so a higher one may be the true one. Only the nearest neighbours are listed, so longer bonds may be left out.", "In such a compound of Bi, HSE06's gap may be too wide as well as too narrow, and the levels' depths err with it.", "The remaining notes are on the crystal's structure and ground state.", "With spin–orbit coupling a gap in r²SCAN is usually too narrow, so it needn't be nearer the real one than the gap without."], "caution": "Some of these results are doubtful; see the notes after them.", "structure": {"cell": {"a": 10.147}, "sites": [["Bi", "24f", 0.0162, 0.1759, 0.3178], ["Si", "2a", 0, 0, 0], ["O", "8c", 0.1972, 0.1972, 0.1972], ["O", "8c", 0.4061, 0.4061, 0.4061], ["O", "24f", 0.0136, 0.3667, 0.7503]], "relaxed_in": "r²SCAN", "starting_structure": "a measured one from the Crystallography Open Database"}, "values": {"host_band_gap_eV": 3.61, "stable_charges": [2, 1, -3], "transition_levels": [{"charges": "+2/+1", "above_valence_band_eV": 0.57, "below_conduction_band_eV": 3.04}, {"charges": "+1/-3", "above_valence_band_eV": 1.26, "below_conduction_band_eV": 2.35}]}, "ground_state": {"method": "r²SCAN", "program": "our DFT code", "energy_above_hull_meV_per_atom": 0, "magnetic_order": "none"}, "notes_on_the_results": {"notes": ["Charges from +3 to −3 were calculated, in a supercell of 66 atoms whose images lie 10.1 Å apart. There, at one mean-value k-point, away from Γ, VASP relaxed 42 defect structures with PBEsol, and then, with r²SCAN, the best at each charge that the defect held. A relaxation stops, often at its first step in the second functional, once it is predicted to gain under 4 meV more in the first or 8 meV in the second, and that gain is counted. One that runs out of steps may have up to 50 meV left. The size correction (after Kumagai and Oba) uses a static permittivity of 42.", "VASP then ran HSE06 on seven of the defect's structures and on the perfect cell, with the atoms held. Those are the states that were stable in r²SCAN or might become so, and the hybrid hasn't tested any other charge. The valence-band top is the perfect cell's highest level, moved by r²SCAN's step from its k-point to the true top, and the gap of 3.6 eV is HSE06's by our DFT code. These values leave out spin–orbit coupling, which narrows the ground state's gap by 0.35 eV.", "A hybrid can put a charge's structures and spins in another order than r²SCAN does, and tends to favour bonds between anions. So any other one that r²SCAN had relaxed was to be repeated too, if by r²SCAN's differences of energy it would come within 0.2 eV of being stable in HSE06, or within 0.8 eV where it has more such bonds than r²SCAN's choice. That added one run, at a charge of +1, but that changes none of the stable states.", "As the Fermi level rises through the gap, the defect's charge goes from +2 to +1, then −3. (+2/+1) lies 0.57 eV above the valence-band top and 3.04 eV below the conduction-band bottom. (+1/−3) lies 1.26 eV above the valence-band top and 2.35 eV below the conduction-band bottom. It takes more than one electron at once (negative U), and there the charge 0 lies 0.18 eV higher, −1 lies 0.48 eV higher and −2 lies 0.48 eV higher.", "Counting from the valence-band top, the study from r²SCAN's energies, in the same gap, has (+2/+1) at 0.57 eV; (+1/−3) at 1.14 eV.", "At a charge of −3, its 3 nearest O (at first 2.08 to 2.22 Å away) move about 0.3 Å outwards. At a charge of +1, with two unpaired electrons and 98% of the atoms' spin on two O, one O atom nearby moves 1.1 Å towards the site, and then has 1 O at 1.22 Å, while one other O atom moves 0.9 Å towards the site. At a charge of +2, with one unpaired electron and 80% of the atoms' spin on two O, one O atom nearby moves 2.1 Å, into the empty site, and then has 2 O at 1.34 to 1.39 Å.", "At a charge of +2, HSE06 leaves a force of 1.4 eV/Å, net of any in the perfect cell, on an atom, so that state might gain up to some tenths of an eV by relaxing.", "The remaining notes are on the crystal's structure and ground state.", "The ground state's band edges weren't searched for again with spin–orbit coupling, so its gap with that may be too wide.", "Without spin–orbit coupling, a wide gap in r²SCAN of an oxide of Bi is typically within about 10% of the measured edge of absorption."]}, "run_times": {"this_property": ["Our DFT code, r²SCAN single point (33 atoms, 5×5×5 k-mesh): 23 s on 16 vCPUs (AMD EPYC).", "Our DFT code, HSE06 single point with band energies (33 atoms, 3×3×3 k-mesh, bands at 2 k-points): 2.2 min on 16 vCPUs (AMD EPYC).", "Our DFT code, r²SCAN single point with band energies (33 atoms, 32 k-points, bands at 4 k-points): 27 s on 4 vCPUs (AMD EPYC).", "Our DFT code, r²SCAN DFPT Γ-point phonons, permittivity and Born charges with their ground state (33 atoms, 3×3×3 k-mesh, further k-points of its own for the field's response): 2.7 min on 16 vCPUs (AMD EPYC).", "pydefect, finite-size charge corrections, 63 runs: 2 to 8 s each on 4 vCPUs, summing to 2.6 min.", "Its runs, timed or not, include those on the perfect crystal, and the semilocal search for the defect's structures."]}}